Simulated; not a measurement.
{"title": "HF breaking the Si–Ge back bond of (*Ge)(*Si)SiF₂, on Si₀.₅Ge₀.₅(100)-(2×1), with one H on each dimer atom (after 1 HF), at site 2", "sort": "cleavage of a back bond", "process": "chemical etching, by neutral molecules or atoms in a vacuum, with no ions, light or solvent", "equation": "(*Ge)(*Si)SiF₂ + HF(g) → (*Si)SiF₃ + *GeH", "notation": "A star marks an atom that is bound to the rest of the solid, a dot a dangling bond, and (g) one molecule or atom in the gas.", "surface": "Si₀.₅Ge₀.₅(100)-(2×1), with one H on each dimer atom. On the reacting Si atom, F took the place of H. The surface had already been through (*Ge)(*GeH)(*Si)SiF + HF(g) → (*Ge)(*Si)SiF₂ + *GeH₂. Each earlier step gave the lowest such product that a search found, whatever its barrier.", "molecules": ["HF, hydrogen fluoride"], "series": [{"series": "A molecule breaks one of a surface atom's bonds (the etchant: HF; the surface: Si₀.₅Ge₀.₅(100)-(2×1), with one H on each dimer atom; the site: 2; the bond: to *Ge (a back bond); the atom's end groups: F₂; the atom's bonds to the solid: 2; the earlier steps: 1 × HF)", "what_changes": "the proton's relay", "here": "none"}, {"series": "A molecule breaks one of a surface atom's bonds (the etchant: HF; the proton's relay: none; the surface: Si₀.₅Ge₀.₅(100)-(2×1), with one H on each dimer atom; the site: 2; the atom's end groups: F₂; the atom's bonds to the solid: 2; the earlier steps: 1 × HF; the kind of bond: one to the solid)", "what_changes": "the bond", "here": "to *Ge (a back bond)"}, {"series": "A molecule breaks one of a surface atom's bonds (the etchant: HF; the proton's relay: none; the atom's end groups: F₂; the atom's bonds to the solid: 2; the earlier steps: 1 × HF; the kind of bond: one to the solid)", "what_changes": "the surface and its site, and where an atom has unlike bonds the one that breaks", "here": "Si₀.₅Ge₀.₅(100)-(2×1), with one H on each dimer atom; site 2; (*Ge)(*Si)SiF₂; bond to *Ge (a back bond)"}, {"series": "A molecule breaks one of a surface atom's bonds (the etchant: HF; the proton's relay: none; the surface: Si₀.₅Ge₀.₅(100)-(2×1), with one H on each dimer atom; the site: 2; the atom's end groups at first: F; the kind of bond: one to the solid; the earlier steps' gas: HF)", "what_changes": "the number of earlier steps on that atom, and where an atom has unlike bonds the one that breaks", "here": "1, (*Ge)(*Si)SiF₂, bond to *Ge (a back bond)"}], "method": {"slab": "The slab was cut from the bulk crystal, with 7 atomic layers and an H-capped back. The lowest 2 layers and their H are held. For this record DFT relaxed all but the 32 held atoms of the slab's 82 (Ge₂₈Si₂₈H₂₄F₂), in a periodic cell of 11.07 by 11.07 Å at 90° (1.22 nm²) that is 25 Å high.", "dft": "Plane-wave PAW DFT, with a cutoff of 570 eV (around which the plane waves fade out), a 2×2 mesh of k-points shifted from Γ by 0.5 and 0.5 of a step, Gaussian smearing of 0.01 eV and a dipole correction. Each gas is one molecule in a box, at the same cutoff. Structures were converged on r²SCAN+rVV10's own forces, to 0.03 eV/Å unless a doubt says otherwise, by our optimiser, in which a learned potential only chooses the next point. Each energy is then a single point with a search for lower electronic states, magnetic ones included. The values in HSE06-D3(BJ), rev-vdW-DF2, RPBE and ωB97M-V are such single points on r²SCAN+rVV10's structures, and not those methods' own minima or saddles. RPBE has no dispersion term, so can put a state that dispersion binds, as it does a large adsorbed molecule, far too high.", "search": "Paths were searched with the potential PET-MAD (PET-MAD-S 1.6, learned from r²SCAN without spin), with D3(BJ) added. From 1 choice of reacting atoms it relaxed 95 poses with the bonds half made, tried to climb from 1 of them to saddles, and drove the bonds from 10 other starts, and found 11 paths, repeats included. 2 of the lowest paths were then tried in DFT. The record gives one that runs downhill from the gas if there is one, and otherwise the lowest, preferring those without side reactions. Each saddle has a negative curvature in DFT, and was followed down on both sides. A lower path, or another reaction altogether, may exist. Any barrier between the gas and the path's start wasn't searched for in DFT. Beside those counts, a second search from 21 new starts, with another learned potential, offered DFT one further path. The path that is given came from it. The lowest product was also sought by a second search, from new starts. DFT also relaxed an adsorbed form that an earlier search had met on this surface, for this step or another. That gave the adsorbed complex.", "clusters": "A value “on a cluster” is the slab's in ωB97M-V, plus the named method's less ωB97M-V's on H13F3Ge4Si2, which is cut from each structure around the reacting atoms, with H on its 11 cut bonds. A gas is its own cluster. Those runs are the DFT code's, all-electron and scalar-relativistic, with the functionals in x2c-TZVPPall with added diffuse functions, and with no counterpoise correction. CCSD(T) is on restricted Hartree–Fock orbitals, with a frozen core and frozen natural orbitals, in x2c-TZVPPall, and MP2 adds the step to x2c-QZVPPall with diffuse functions, without extrapolating. Whatever the cluster leaves out, such as most of a molecule's binding by dispersion, stays the hybrid's. As a test of the cut, the change from r²SCAN+rVV10 to ωB97M-V in the barrier differs by 0.01 eV between cluster and slab, or 1% of that value.", "zero_point_terms": "They are harmonic, from the vibrations of 11 atoms at and around the reacting bonds, with all the others held.", "warnings": "The optimiser's points go through the program's interface for dynamics, which can warn of a trajectory's energy whenever the search jumps to an unrelated structure. A real change of electronic state at a given structure shows against its single point, and is then listed as a doubt."}, "known_errors": ["Where 17 saddles from the same search were set against experiments, mostly for small molecules on silicon and metals, r²SCAN+rVV10's energy from the gas was off by 0.38 eV on average (70% of their mean size), and too low in 16. Against seven measured activation energies of eliminations from silanes, halodisilanes and germanes in the gas, r²SCAN+rVV10 with zero-point terms was off by 0.18 eV on average (8%), and missed our mark on the changes between like reactions (0.28 eV off, or about 100% of their mean size). On those molecules ωB97M-V (7%) and CCSD(T) (5%) met our marks. The highest step of one atom's removal didn't predict the measured activation energies of eight whole etches of Si and SiO₂, and missed our mark. Three of those, all by halogens or their atoms, had a stage for which no path to a stable product was found, and the other five were off by 0.8 eV on average (about 80%).", "In a random 44 steps with a whole barrier, a harder search from another seed moved that by a mean 0.04 eV (3%), and lowered no highest saddle by over 0.05 eV, but in two it found only a barrier 0.3 or 0.5 eV (5 or 48%) higher. Of eight with a partial or stray path, it lowered one by 1.05 eV (75% of those barriers' mean). Of 11 with no barrier, it gave a saddle in one. ", "Energies are electronic ones, extrapolated to no smearing, with no zero-point, thermal or entropy terms and no spin–orbit coupling. They hold for this slab and coverage, and the slab's size wasn't varied for this case.", "A surface that earlier steps prepared may not be in its lowest form. "], "doubts": ["The alloy is one random arrangement, with each layer half Ge and every dimer Si–Ge, whereas Ge gathers at a real face."], "reacting_bonds": {"mechanism_searched": "The reacting Si atom gains F, and the Ge atom from which it parts gains H.", "site_and_mechanism": "directly", "bonds_to_form": ["Si49–F83", "Ge41–H84"], "bonds_to_break": ["F83–H84", "Si49–Ge41"]}, "outcome": "One saddle was found on the path.", "values": [{"quantity": "barrier", "definition": "The energy of the saddle less that of the adsorbed complex. The path itself starts 0.10 eV above the latter, and no barrier between those two was calculated.", "eV": {"r²SCAN+rVV10": 1.42, "CCSD(T) on a cluster": 1.82, "HSE06-D3(BJ)": 1.62, "rev-vdW-DF2": 1.41, "RPBE": 1.5, "ωB97M-V": 1.7}, "agreement": "The slab's 4 methods with dispersion span 0.29 eV, or 20% of r²SCAN+rVV10's value.", "zero_point_term_to_add_eV": {"r²SCAN+rVV10": -0.13}}, {"quantity": "saddle's energy from the gas", "definition": "The energy of the saddle less that of the reactants apart. It's negative where the saddle lies below the gas's level.", "eV": {"r²SCAN+rVV10": 1.12, "CCSD(T) on a cluster": 1.55, "HSE06-D3(BJ)": 1.38, "rev-vdW-DF2": 1.17, "RPBE": 1.52, "ωB97M-V": 1.42}, "agreement": "The slab's 4 methods with dispersion agree on the sign, and span 0.30 eV, or 27% of r²SCAN+rVV10's value. RPBE, without dispersion, has the same sign as r²SCAN+rVV10.", "zero_point_term_to_add_eV": {"r²SCAN+rVV10": -0.07}}, {"quantity": "reverse barrier", "definition": "The energy of the saddle less that of the path's end.", "eV": {"r²SCAN+rVV10": 2.24, "CCSD(T) on a cluster": 2.65, "HSE06-D3(BJ)": 2.27, "rev-vdW-DF2": 2.07, "RPBE": 2.05, "ωB97M-V": 2.55}, "agreement": "The slab's 4 methods with dispersion span 0.48 eV, or 21% of r²SCAN+rVV10's value.", "zero_point_term_to_add_eV": {"r²SCAN+rVV10": -0.1}}, {"quantity": "adsorption energy", "definition": "The energy of the adsorbed complex less that of the reactants apart. It's negative where the gas binds, before it reacts. Only places near the reacting sites were searched.", "eV": {"r²SCAN+rVV10": -0.3, "CCSD(T) on a cluster": -0.27, "HSE06-D3(BJ)": -0.24, "rev-vdW-DF2": -0.24, "RPBE": 0.02, "ωB97M-V": -0.28}, "agreement": "The slab's 4 methods with dispersion agree on the sign, and span 0.06 eV, or 20% of r²SCAN+rVV10's value.", "zero_point_term_to_add_eV": {"r²SCAN+rVV10": 0.06}}, {"quantity": "reaction energy", "definition": "The energy of the path's end less that of the reactants apart. It's negative where the step releases energy. The product is the minimum in which this path ends, and may not be the lowest.", "eV": {"r²SCAN+rVV10": -1.12, "CCSD(T) on a cluster": -1.09, "HSE06-D3(BJ)": -0.89, "rev-vdW-DF2": -0.9, "RPBE": -0.52, "ωB97M-V": -1.13}, "agreement": "The slab's 4 methods with dispersion agree on the sign, and span 0.24 eV, or 21% of r²SCAN+rVV10's value. RPBE, without dispersion, has the same sign as r²SCAN+rVV10.", "zero_point_term_to_add_eV": {"r²SCAN+rVV10": 0.03}}], "rate_constants": {"about": "log₁₀ of rates in s⁻¹ over one saddle at one site, by harmonic transition-state theory. Each takes its method's energies, and r²SCAN+rVV10's quantum vibrations of the atoms that the zero-point terms cover, with those under 50 cm⁻¹ raised to that. The spread is that of the methods with dispersion. It isn't the whole error, since tunnelling, other paths, anharmonic motion and the other atoms' entropy are left out. None is given where a barrier is too low for the theory, or from a molecule that the method binds by under 3kT. They haven't been checked against measurements, and aren't rates of growth or etching.", "tables": [{"of": "From the gas over the saddle. It's for a free site and an ideal gas at 1 Torr, and holds while adsorbed molecules mostly desorb again. None is given where they would mostly fill the site.", "rates": [{"celsius": 25, "log10_per_second": {"r²SCAN+rVV10": -14.6, "CCSD(T) on a cluster": -21.9, "HSE06-D3(BJ)": -18.9, "rev-vdW-DF2": -15.4, "RPBE": -21.3, "ωB97M-V": -19.6}, "spread_in_decades": 7.3}, {"celsius": 250, "log10_per_second": {"r²SCAN+rVV10": -7.1, "CCSD(T) on a cluster": -11.2, "HSE06-D3(BJ)": -9.6, "rev-vdW-DF2": -7.5, "RPBE": -10.9, "ωB97M-V": -9.9}, "spread_in_decades": 4.1}, {"celsius": 600, "log10_per_second": {"r²SCAN+rVV10": -3.0, "CCSD(T) on a cluster": -5.5, "HSE06-D3(BJ)": -4.4, "rev-vdW-DF2": -3.2, "RPBE": -5.3, "ωB97M-V": -4.7}, "spread_in_decades": 2.5}]}, {"of": "From the adsorbed complex over the saddle. The molecule can desorb instead, so this doesn't rank gases by how readily they react.", "rates": [{"celsius": 25, "log10_per_second": {"r²SCAN+rVV10": -9.6, "CCSD(T) on a cluster": -16.4, "HSE06-D3(BJ)": -13.1, "rev-vdW-DF2": -9.4, "RPBE": null, "ωB97M-V": -14.3}, "spread_in_decades": 7.0}, {"celsius": 250, "log10_per_second": {"r²SCAN+rVV10": -0.3, "CCSD(T) on a cluster": -4.2, "HSE06-D3(BJ)": -2.3, "rev-vdW-DF2": -0.2, "RPBE": null, "ωB97M-V": -3.0}, "spread_in_decades": 4.0}, {"celsius": 600, "log10_per_second": {"r²SCAN+rVV10": 4.6, "CCSD(T) on a cluster": null, "HSE06-D3(BJ)": null, "rev-vdW-DF2": null, "RPBE": null, "ωB97M-V": null}}]}, {"of": "Backwards from the path's end over the saddle.", "rates": [{"celsius": 25, "log10_per_second": {"r²SCAN+rVV10": -23.6, "CCSD(T) on a cluster": -30.5, "HSE06-D3(BJ)": -24.1, "rev-vdW-DF2": -20.7, "RPBE": -20.3, "ωB97M-V": -28.8}, "spread_in_decades": 9.8}, {"celsius": 250, "log10_per_second": {"r²SCAN+rVV10": -7.8, "CCSD(T) on a cluster": -11.7, "HSE06-D3(BJ)": -8.1, "rev-vdW-DF2": -6.2, "RPBE": -5.9, "ωB97M-V": -10.8}, "spread_in_decades": 5.5}, {"celsius": 600, "log10_per_second": {"r²SCAN+rVV10": 0.6, "CCSD(T) on a cluster": -1.7, "HSE06-D3(BJ)": 0.5, "rev-vdW-DF2": 1.6, "RPBE": 1.7, "ωB97M-V": -1.2}, "spread_in_decades": 3.3}]}]}, "notes": ["A separate search over sites and conformers found no product of this equation alone that lies more than 0.05 eV below this path's."], "states": {"about": "All of these are r²SCAN+rVV10's, unless a key names another method. An atom's number is its place in the cell, and a bonded neighbour is any atom within about 1.3 times the sum of the covalent radii, which at a saddle can be a mere contact. Energies count from the surface before the step, with any arriving gas far away. An imaginary wavenumber is from DFT's curvature along a direction that the optimiser's model gave, so its size is a lower limit. Stiff vibrations are the harmonic ones above 1300 cm⁻¹, of the atoms around the reacting bonds alone. Bader's charges are left out where their basins were doubtful, and on a slab with covalent bonds between like atoms, where their signs can mislead. Löwdin's are on another scale, and are too positive by the electrons that their orbitals miss, as their mean shows. A slab's gap and edges are those of the whole thin slab at its k-points, surface states and underside included, so they aren't the material's own. Those points omit Γ, so they can overstate even the slab's gap, and serve only to compare states. Where a molecule has no bound empty level, its LUMO is a state of its box. The dipole is the whole cell's, and is positive where its positive end is on top.", "in_order": [{"state": "the surface before the step", "is": "a minimum", "lengths_Å": {"Si49–Ge41": 2.38}, "stiff_vibrations_per_cm": [2065], "bonded_neighbours_Å": {"Ge41": "Si49 2.38, Ge36 2.43, Ge56 2.45, Ge33 2.45", "Si49": "F81 1.60, F80 1.60, Si42 2.35, Ge41 2.38"}, "loewdin_charges_e": {"Ge41": -0.09, "Si49": 1.25, "mean of all atoms": 0.03}, "gap_eV": {"r²SCAN+rVV10": 1.71, "HSE06-D3(BJ)": 2.11}, "band_edges_from_the_vacuum_eV": {"r²SCAN+rVV10": {"highest_filled": -5.23, "lowest_empty": -3.52}, "HSE06-D3(BJ)": {"highest_filled": -5.45, "lowest_empty": -3.34}}, "dipole_e_Å": -0.11}, {"state": "the arriving gas", "is": "a molecule of HF", "lengths_Å": {"F83–H84": 0.92}, "stiff_vibrations_per_cm": [4095], "bonded_neighbours_Å": {"F83": "H84 0.92", "H84": "F83 0.92"}, "loewdin_charges_e": {"F83": -0.46, "H84": 0.53, "mean of all atoms": 0.04}, "homo_lumo_gap_eV": {"r²SCAN+rVV10": 9.73, "HSE06-D3(BJ)": 10.74}}, {"state": "the adsorbed complex", "is": "a minimum off the path, the lowest that was found with the gas whole, which may lie at another site", "energy_eV": -0.3, "lengths_Å": {"F83–H84": 0.93, "H84–F80": 1.71, "F83–F80": 2.61}, "stiff_vibrations_per_cm": [2068, 3823], "bonded_neighbours_Å": {"F80": "Si49 1.63", "F83": "H84 0.93", "H84": "F83 0.93"}, "loewdin_charges_e": {"F80": -0.47, "F83": -0.47, "H84": 0.49, "mean of all atoms": 0.03}, "gap_eV": {"r²SCAN+rVV10": 1.71, "HSE06-D3(BJ)": 2.11}, "dipole_e_Å": -0.18}, {"state": "the path's start", "is": "a minimum", "energy_eV": -0.2, "lengths_Å": {"Si49–F83": 3.47, "Ge41–H84": 3.23, "F83–H84": 0.93, "Si49–Ge41": 2.39}}, {"state": "the saddle", "is": "a saddle", "energy_eV": 1.12, "lengths_Å": {"Si49–F83": 1.84, "Ge41–H84": 1.82, "F83–H84": 1.14, "Si49–Ge41": 2.82}, "angles_deg": {"H84–F83–Si49": 82, "Ge41–Si49–F83": 74, "F83–H84–Ge41": 157, "Si49–Ge41–H84": 46}, "imaginary_wavenumber_per_cm": 741, "stiff_vibrations_per_cm": [2051], "bonded_neighbours_Å": {"Ge41": "H84 1.82, Ge36 2.43, Ge33 2.45, Ge56 2.50, Si49 2.82", "Si49": "F80 1.60, F81 1.61, F83 1.84, Si42 2.39, Ge41 2.82", "F83": "H84 1.14, Si49 1.84", "H84": "F83 1.14, Ge41 1.82"}, "loewdin_charges_e": {"Ge41": -0.16, "Si49": 1.43, "F83": -0.39, "H84": 0.31, "mean of all atoms": 0.03}, "gap_eV": {"r²SCAN+rVV10": 1.59, "HSE06-D3(BJ)": 1.98}, "dipole_e_Å": -0.17}, {"state": "the path's end", "is": "a minimum", "energy_eV": -1.12, "lengths_Å": {"Si49–F83": 1.58, "Ge41–H84": 1.54, "F83–H84": 2.65, "Si49–Ge41": 3.71}, "stiff_vibrations_per_cm": [2034, 2075], "bonded_neighbours_Å": {"Ge41": "H84 1.54, Ge36 2.40, Ge56 2.42, Ge33 2.44", "Si49": "F83 1.58, F80 1.59, F81 1.59, Si42 2.33", "F83": "Si49 1.58", "H84": "Ge41 1.54"}, "loewdin_charges_e": {"Ge41": 0.12, "Si49": 1.65, "F83": -0.47, "H84": -0.07, "mean of all atoms": 0.03}, "gap_eV": {"r²SCAN+rVV10": 1.79, "HSE06-D3(BJ)": 2.2}, "dipole_e_Å": -0.17}]}, "structures": {"about": "Positions in Å of the reacting groups and the atoms that hold them, with the vacuum along +z. The minima and saddles are r²SCAN+rVV10's. The slab is periodic in its plane, so two bonded atoms may be printed a cell apart.", "the path's start": "Ge33 2.69 5.49 12.60; Ge36 5.58 2.82 12.43; Ge41 4.18 4.10 13.95; Si42 6.99 6.90 13.82; Si49 5.48 5.70 15.16; Ge56 3.27 2.14 15.11; F80 4.50 6.81 15.77; F81 6.17 5.04 16.44; F83 2.41 5.06 16.64; H84 2.51 4.14 16.72", "the saddle": "Ge33 2.71 5.50 12.61; Ge36 5.60 2.81 12.44; Ge41 4.24 4.14 13.95; Si42 6.98 6.89 13.85; Si49 5.72 5.88 15.61; Ge56 3.24 2.15 15.08; F80 4.57 6.93 15.93; F81 6.84 6.04 16.74; F83 5.01 4.59 16.72; H84 4.54 4.22 15.75", "the path's end": "Ge33 2.74 5.50 12.61; Ge36 5.57 2.73 12.36; Ge41 4.18 3.98 13.86; Si42 6.99 7.00 13.89; Si49 5.71 6.74 15.82; Ge56 3.26 2.15 15.15; F80 4.13 6.50 15.74; F81 5.78 8.18 16.49; F83 6.26 5.73 16.91; H84 5.26 4.69 14.69"}, "run_times": ["r²SCAN+rVV10 relaxation, with the learned potential PET-MAD choosing the steps, 9 runs (80 to 84 atoms): 61 to 190 s each on 16 vCPUs (AMD EPYC, AMD EPYC 9755, Intel Xeon).", "r²SCAN+rVV10 single point, with a search for lower electronic states, 12 runs (80 to 84 atoms): 74 to 172 s each on 16 vCPUs (AMD EPYC, AMD EPYC 9755, Intel Xeon).", "search for the lowest product with the learned potential PET-MAD and D3(BJ), 2 runs (82 to 84 atoms): 157 to 285 s each on 16 vCPUs (AMD EPYC, Intel Xeon).", "r²SCAN+rVV10 relaxation of a molecule in the DFT code, with the learned potential PET-MAD choosing the steps (2 atoms): 11 s on 8 vCPUs (AMD EPYC).", "r²SCAN+rVV10 single point of a molecule in the DFT code, with a search for lower electronic states (2 atoms): 17 s on 8 vCPUs (AMD EPYC).", "relaxations with the learned potential PET-MAD and D3(BJ) (82 atoms): 202 s on 8 vCPUs (AMD EPYC).", "search for the step's paths with the learned potential PET-MAD and D3(BJ) (84 atoms): 699 s on 16 vCPUs (AMD EPYC).", "starts for a second search with the learned potential PET-MAD and D3(BJ) (84 atoms): 247 s on 8 vCPUs (AMD EPYC).", "searches for saddles and their ends with a learned potential, and not DFT (84 atoms): 40 s on one shared H100.", "single points on a second search's paths with the learned potential PET-MAD and D3(BJ) (84 atoms): 28 s on 4 vCPUs (AMD EPYC).", "r²SCAN+rVV10 search for saddles and their ends in the DFT code, with the learned potential PET-MAD choosing the steps (84 atoms): 733 s on 16 vCPUs (Intel Xeon).", "first guesses at the step's saddles with the learned potential PET-MAD and D3(BJ) (84 atoms): 165 s on 16 vCPUs (AMD EPYC).", "relaxations with a learned potential, and not DFT (84 atoms): 27 s on one shared H100.", "checks of the proposed structures with the learned potential PET-MAD and D3(BJ) (84 atoms): 11 s on 8 vCPUs (AMD EPYC).", "rev-vdW-DF2 single point of a molecule in the DFT code, with a search for lower electronic states (2 atoms): 9 s on 8 vCPUs (AMD EPYC).", "RPBE single point of a molecule in the DFT code, with a search for lower electronic states (2 atoms): 6 s on 8 vCPUs (AMD EPYC).", "HSE06-D3(BJ) single point of a molecule in the DFT code, with a search for lower electronic states (2 atoms): 12 s on 8 vCPUs (AMD EPYC).", "ωB97M-V single point of a molecule in the DFT code, with a search for lower electronic states (2 atoms): 30 s on 8 vCPUs (AMD EPYC).", "rev-vdW-DF2 single point, with a search for lower electronic states (82 atoms): 49 s on 16 vCPUs (AMD EPYC).", "RPBE single point, with a search for lower electronic states (82 atoms): 61 s on 16 vCPUs (Intel Xeon).", "HSE06-D3(BJ) single point, with a search for lower electronic states (82 atoms): 19 s on one H200.", "ωB97M-V single point, with a search for lower electronic states (82 atoms): 53 s on one H200.", "rev-vdW-DF2 single points on 3 structures in the DFT code, with a search for lower electronic states (84 atoms): 264 s on 16 vCPUs (Intel Xeon 6975P-C).", "RPBE single points on 3 structures in the DFT code, with a search for lower electronic states (84 atoms): 283 s on 16 vCPUs (AMD EPYC 9755).", "HSE06-D3(BJ) single points on 3 structures in the DFT code, with a search for lower electronic states (84 atoms): 71 s on one H100.", "ωB97M-V single points on 3 structures in the DFT code, with a search for lower electronic states (84 atoms): 175 s on one H100.", "r²SCAN+rVV10 force constants by finite differences in the DFT code, 4 runs (82 to 84 atoms): 762 to 1,561 s each on 16 vCPUs (AMD EPYC, AMD EPYC 9755, Intel Xeon).", "r²SCAN+rVV10 force constants by finite differences in the DFT code (2 atoms): 25 s on 8 vCPUs (AMD EPYC).", "single points of a molecule or a capped cluster in HSE06-D3(BJ), ωB97M-V, r²SCAN+rVV10, in a triple-zeta basis, in the DFT code, 5 runs (2 to 22 atoms): 3 to 57 s each on 8 vCPUs (AMD EPYC, Intel Xeon).", "CCSD(T) of a molecule or a capped cluster in a triple-zeta basis, with MP2 in a quadruple-zeta one, in the DFT code, 4 runs (20 to 22 atoms): 65 to 147 s each on 32 vCPUs (AMD EPYC, AMD EPYC 9755).", "CCSD(T) of a molecule or a capped cluster in a triple-zeta basis, with MP2 in a quadruple-zeta one, in the DFT code (2 atoms): 4 s on 8 vCPUs (AMD EPYC)."]}